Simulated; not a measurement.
{"material": "Hf₂Ga₃ on Si(001)", "family": "metallic compounds on silicon and germanium", "design": {"semiconductor": "Si", "face": "(001)", "contact": "Hf2Ga3"}, "name": "Hf₂Ga₃ on Si(001)", "semiconductor": "Si", "semiconductor_face": "(001)", "contact": "Hf2Ga3", "contact_structure": "relaxed from COD 1522706", "contact_space_group": "Fdd2", "spin": "none, so any magnetic order is left out", "terminating_element": null, "segregated_element": null, "method": "Periodic cells of alternating semiconductor and contact, each with two interfaces and its own orientation of the contact, which takes the strain. The learned potential PET-MAD chose each cell's endings and arrangement. Our DFT code then relaxed all but the semiconductor's middle in r²SCAN (PAW, 480 eV). A barrier joins r²SCAN's Fermi level to the bulk's HSE06 band edges through the electrostatic potential in that middle, with spin–orbit coupling in the valence edge. It and the interface energy are means of the cell's two interfaces. The interface energy is against the bulk semiconductor and the strained contact, whose strain energy is the learned potential's, at the chemical potentials given, and against the pure element for any added atoms. A relaxation has settled once its forces are under 0.12 eV/Å and the next step promises under 0.03 eV, or once they are under 0.35 eV/Å and two steps have gained under 0.03 eV.", "check_against_measurements": {"summary": "This method failed its comparison with measurements on such contacts. Against published barriers of 12 compound contacts on Si and Ge, half of them sputtered nitrides and most with one reading, it was 0.30 eV off (root mean square). The difference between two contacts was 0.36 eV off, which is worse than the 0.26 eV of predicting none, and had the right sign in only 7 of 18 pairs that differ by 0.2 eV or more. Three of the nitrides, including the worst miss, had an amorphous layer at the interface, which the calculation lacks, but it fails without them too. SiGe and interface energies are unchecked. So these values are this method's, and aren't known to be a real contact's.", "properties": {}}, "notes": ["every interface is clean and at 0 K; the search lets the outer 3 to 4 Å of each crystal mix, which for a reactive metal can take up most or all of the contact, as that may be only 11 Å thick", "the search is short and can miss the lowest arrangement, and the barriers have no image lowering or band bending", "the k-mesh is shifted to leave out the zone's centre, so states at a band's very edge aren't sampled; a negative barrier means that the Fermi level lies in the band, and its size is rough", "VASP supplied the band edges' small steps from the k-mesh to the true extrema, and the spin–orbit shift"], "caution": "Some of these results are doubtful; see the notes after them.", "electron_barrier_eV": 0.32, "hole_barrier_eV": 0.8, "hse06_band_gap_eV": 1.12, "interface_energy_J_per_m2": 0.86, "values_are": "means over the cells", "cells_without_a_result": 0, "barrier_standard_error_eV": 0.07, "barrier_standard_error_is": "from the 0.14 eV by which such a contact's cells usually scatter", "chemical_potentials_against_the_elements_eV": {"Si": 0.0, "Hf": -0.7, "Ga": -0.47}, "cells": [{"contact_face": "(010)", "contact_strains_percent": [0.4, -3.7], "area_angstrom2": 74.0, "formula": "Ga39Hf33Si79", "electron_barrier_eV": 0.39, "hole_barrier_eV": 0.73, "interface_energy_J_per_m2": 0.84, "rough_electron_barriers_at_the_semiconductors_upper_and_lower_faces_from_the_field_in_its_middle_eV": [0.51, 0.27], "depth_of_the_deepest_atom_whose_bonding_differs_from_the_bulks_angstrom": 4.2, "k_mesh": [6, 2, 1], "largest_force_eV_per_angstrom": 0.037, "relaxation_settled": true, "thickest_mixed_layer_angstrom": 1.7, "contact_atoms": 72, "contact_atoms_over_3.6_angstrom_from_the_semiconductors": 47, "structure_from_the_learned_potential": {"lattice_angstrom": [[3.846, 3.846, 0.0], [-11.539, 7.693, 0.0], [-1.853, 1.826, 37.819]], "species": ["Ga", "Ga", "Ga", "Ga", "Ga", "Ga", "Hf", "Hf", "Hf", "Ga", "Ga", "Ga", "Hf", "Si", "Hf", "Si", "Si", "Si", "Hf", "Si", "Hf", "Si", "Si", "Si", "Si", "Si", "Si", "Si", "Si", "Si", "Si", "Si", "Si", "Si", "Si", "Si", "Si", "Si", "Si", "Si", "Si", "Si", "Si", "Si", "Si", "Si", "Si", "Si", "Si", "Si", "Si", "Si", "Si", "Si", "Si", "Si", "Si", "Si", "Si", "Si", "Si", "Si", "Si", "Si", "Si", "Si", "Si", "Si", "Si", "Si", "Si", "Si", "Si", "Si", "Si", "Si", "Si", "Si", "Si", "Si", "Si", "Si", "Si", "Si", "Si", "Si", "Si", "Si", "Si", "Hf", "Hf", "Si", "Si", "Si", "Si", "Si", "Si", "Hf", "Hf", "Hf", "Ga", "Ga", "Ga", "Hf", "Hf", "Hf", "Ga", "Ga", "Ga", "Ga", "Ga", "Ga", "Hf", "Hf", "Hf", "Ga", "Ga", "Ga", "Hf", "Hf", "Hf", "Ga", "Ga", "Ga", "Ga", "Ga", "Ga", "Hf", "Hf", "Hf", "Ga", "Ga", "Ga", "Hf", "Hf", "Hf", "Ga", "Ga", "Ga", "Ga", "Ga", "Ga", "Hf", "Hf", "Hf", "Ga", "Ga", "Ga", "Hf", "Hf", "Hf"], "cartesian_positions_angstrom": [[-5.547, 9.554, -13.588], [-4.313, 4.429, -13.53], [0.914, 3.07, -13.488], [-1.111, 1.167, -13.459], [-2.428, 6.306, -13.395], [-7.527, 7.628, -13.296], [0.201, 5.624, -12.638], [-10.156, 8.126, -12.458], [-4.882, 7.092, -12.313], [-8.103, 9.875, -11.864], [-7.26, 5.638, -11.63], [-2.576, 4.255, -11.594], [-0.475, 2.588, -11.11], [1.808, 4.156, -11.081], [-5.505, 3.664, -10.969], [-5.742, 9.618, -10.907], [-3.837, 5.852, -10.128], [-0.138, 5.37, -9.993], [-7.821, 7.826, -9.863], [1.774, 2.081, -9.528], [-7.579, 11.427, -9.51], [-5.979, 5.768, -9.047], [-1.935, 1.936, -8.832], [-2.023, 5.806, -8.66], [-5.682, 9.617, -8.588], [1.945, 3.786, -7.552], [-9.576, 7.823, -7.477], [-5.769, 7.581, -7.499], [-5.812, 3.955, -7.46], [-1.942, 3.82, -7.428], [3.842, 3.853, -6.134], [-3.868, 7.684, -6.107], [-7.672, 7.7, -6.109], [0.031, 3.834, -6.144], [-3.872, 3.858, -6.106], [0.0, 1.923, -4.76], [-7.693, 5.77, -4.76], [-7.693, 9.616, -4.76], [0.0, 5.77, -4.76], [-3.846, 5.77, -4.76], [-5.77, 9.616, -3.4], [-1.923, 5.77, -3.4], [-5.77, 5.77, -3.4], [1.923, 1.923, -3.4], [-1.923, 1.923, -3.4], [-9.616, 7.693, -2.04], [-1.923, 7.693, -2.04], [-5.77, 7.693, -2.04], [1.923, 3.846, -2.04], [-1.923, 3.846, -2.04], [-3.846, 7.693, -0.68], [0.0, 3.846, -0.68], [-3.846, 3.846, -0.68], [-7.693, 7.693, -0.68], [3.846, 3.846, -0.68], [-7.693, 5.77, 0.68], [0.0, 5.77, 0.68], [-3.846, 5.77, 0.68], [-7.693, 9.616, 0.68], [0.0, 1.923, 0.68], [-1.923, 5.77, 2.04], [1.923, 1.923, 2.04], [-1.923, 1.923, 2.04], [-5.77, 5.77, 2.04], [-5.77, 9.616, 2.04], [-1.923, 7.693, 3.4], [1.923, 3.846, 3.4], [-1.923, 3.846, 3.4], [-5.77, 7.693, 3.4], [-9.616, 7.693, 3.4], [0.0, 3.846, 4.76], [-7.693, 7.693, 4.76], [3.846, 3.846, 4.76], [-3.846, 3.846, 4.76], [-3.846, 7.693, 4.76], [0.08, 5.788, 6.11], [-7.791, 9.607, 6.14], [0.067, 1.902, 6.121], [-3.872, 5.777, 6.132], [-7.701, 5.768, 6.121], [-1.841, 1.75, 7.454], [-5.826, 9.483, 7.384], [-1.885, 5.856, 7.399], [-5.796, 5.803, 7.558], [1.892, 2.054, 7.662], [-9.697, 7.55, 8.673], [-1.402, 3.782, 8.568], [-5.691, 3.898, 8.899], [-5.805, 7.732, 8.974], [-3.493, 5.476, 9.592], [1.405, 4.141, 9.634], [-7.931, 7.033, 10.159], [-7.561, 11.302, 10.303], [-9.16, 9.5, 10.565], [-3.959, 8.242, 10.454], [-1.049, 4.851, 10.618], [-2.786, 2.964, 10.552], [-0.276, 2.23, 11.562], [-6.628, 8.822, 11.561], [-5.362, 3.555, 11.531], [-4.629, 6.173, 12.033], [-9.717, 7.543, 12.259], [0.686, 4.77, 12.358], [-7.463, 5.869, 12.758], [2.877, 3.26, 12.968], [-2.36, 4.526, 12.92], [-5.481, 7.799, 13.865], [-0.38, 6.498, 13.919], [0.92, 1.438, 13.986], [-2.969, 7.166, 13.954], [-8.038, 8.448, 14.032], [-1.636, 2.053, 14.079], [-6.114, 10.313, 14.954], [-4.852, 5.172, 14.922], [0.268, 3.913, 15.037], [-7.017, 6.696, 15.636], [-1.936, 5.456, 15.663], [3.244, 4.135, 15.709], [-9.348, 9.373, 16.425], [-4.23, 8.082, 16.377], [-2.949, 2.97, 16.415], [-0.399, 2.379, 17.326], [-6.8, 8.787, 17.289], [-5.533, 3.675, 17.288], [-8.731, 6.863, 17.516], [-3.629, 5.59, 17.521], [1.521, 4.308, 17.564], [-7.427, 11.289, 18.433], [-6.164, 6.172, 18.413], [-1.048, 4.895, 18.412], [-5.08, 8.637, 19.139], [-3.8, 3.506, 19.144], [1.351, 2.198, 19.15], [-8.028, 8.382, 19.868], [-2.918, 7.108, 19.851], [-1.628, 1.981, 19.869], [-6.127, 10.366, 20.81], [-4.853, 5.246, 20.775], [0.272, 3.965, 20.73], [2.869, 3.308, 20.937], [-7.424, 5.88, 20.936], [-2.298, 4.597, 20.961], [-5.506, 7.746, 21.889], [-0.381, 6.462, 21.889], [0.952, 1.343, 21.883], [-2.543, 8.041, 22.566], [-1.167, 2.912, 22.583], [-7.638, 9.305, 22.663], [-8.679, 6.802, 23.329], [-3.569, 5.551, 23.304], [1.579, 4.268, 23.189]]}, "structure_relaxed_in_r2scan": {"lattice_angstrom": [[3.846, 3.846, 0.0], [-11.539, 7.693, 0.0], [-1.822, 1.768, 37.865]], "species": ["Ga", "Ga", "Ga", "Ga", "Ga", "Ga", "Hf", "Hf", "Hf", "Ga", "Ga", "Ga", "Hf", "Si", "Hf", "Si", "Si", "Si", "Hf", "Si", "Hf", "Si", "Si", "Si", "Si", "Si", "Si", "Si", "Si", "Si", "Si", "Si", "Si", "Si", "Si", "Si", "Si", "Si", "Si", "Si", "Si", "Si", "Si", "Si", "Si", "Si", "Si", "Si", "Si", "Si", "Si", "Si", "Si", "Si", "Si", "Si", "Si", "Si", "Si", "Si", "Si", "Si", "Si", "Si", "Si", "Si", "Si", "Si", "Si", "Si", "Si", "Si", "Si", "Si", "Si", "Si", "Si", "Si", "Si", "Si", "Si", "Si", "Si", "Si", "Si", "Si", "Si", "Si", "Si", "Hf", "Hf", "Si", "Si", "Si", "Si", "Si", "Si", "Hf", "Hf", "Hf", "Ga", "Ga", "Ga", "Hf", "Hf", "Hf", "Ga", "Ga", "Ga", "Ga", "Ga", "Ga", "Hf", "Hf", "Hf", "Ga", "Ga", "Ga", "Hf", "Hf", "Hf", "Ga", "Ga", "Ga", "Ga", "Ga", "Ga", "Hf", "Hf", "Hf", "Ga", "Ga", "Ga", "Hf", "Hf", "Hf", "Ga", "Ga", "Ga", "Ga", "Ga", "Ga", "Hf", "Hf", "Hf", "Ga", "Ga", "Ga", "Hf", "Hf", "Hf"], "cartesian_positions_angstrom": [[-5.558, 9.61, -13.64], [-4.333, 4.483, -13.541], [0.915, 3.11, -13.508], [-1.1, 1.224, -13.476], [-2.442, 6.363, -13.397], [-7.556, 7.638, -13.413], [0.198, 5.661, -12.679], [-10.16, 8.164, -12.435], [-4.89, 7.168, -12.354], [-7.999, 9.824, -11.9], [-7.246, 5.749, -11.682], [-2.582, 4.306, -11.654], [-0.489, 2.626, -11.105], [1.851, 4.133, -11.161], [-5.518, 3.739, -10.967], [-5.704, 9.636, -10.897], [-3.854, 5.903, -10.173], [-0.106, 5.41, -10.044], [-7.856, 7.885, -9.821], [1.779, 2.155, -9.528], [-7.546, 11.466, -9.484], [-5.971, 5.726, -9.007], [-1.934, 1.951, -8.84], [-2.013, 5.799, -8.698], [-5.705, 9.607, -8.589], [1.915, 3.801, -7.562], [-9.576, 7.775, -7.422], [-5.758, 7.559, -7.506], [-5.778, 3.933, -7.448], [-1.949, 3.826, -7.432], [3.823, 3.846, -6.141], [-3.85, 7.68, -6.112], [-7.652, 7.692, -6.108], [0.018, 3.84, -6.136], [-3.86, 3.855, -6.087], [0.0, 1.923, -4.76], [-7.693, 5.77, -4.76], [-7.693, 9.616, -4.76], [0.0, 5.77, -4.76], [-3.846, 5.77, -4.76], [-5.77, 9.616, -3.4], [-1.923, 5.77, -3.4], [-5.77, 5.77, -3.4], [1.923, 1.923, -3.4], [-1.923, 1.923, -3.4], [-9.616, 7.693, -2.04], [-1.923, 7.693, -2.04], [-5.77, 7.693, -2.04], [1.923, 3.846, -2.04], [-1.923, 3.846, -2.04], [-3.846, 7.693, -0.68], [0.0, 3.846, -0.68], [-3.846, 3.846, -0.68], [-7.693, 7.693, -0.68], [3.846, 3.846, -0.68], [-7.693, 5.77, 0.68], [0.0, 5.77, 0.68], [-3.846, 5.77, 0.68], [-7.693, 9.616, 0.68], [0.0, 1.923, 0.68], [-1.923, 5.77, 2.04], [1.923, 1.923, 2.04], [-1.923, 1.923, 2.04], [-5.77, 5.77, 2.04], [-5.77, 9.616, 2.04], [-1.923, 7.693, 3.4], [1.923, 3.846, 3.4], [-1.923, 3.846, 3.4], [-5.77, 7.693, 3.4], [-9.616, 7.693, 3.4], [0.0, 3.846, 4.76], [-7.693, 7.693, 4.76], [3.846, 3.846, 4.76], [-3.846, 3.846, 4.76], [-3.846, 7.693, 4.76], [0.073, 5.791, 6.114], [-7.827, 9.606, 6.134], [0.052, 1.903, 6.115], [-3.883, 5.781, 6.124], [-7.707, 5.772, 6.106], [-1.852, 1.762, 7.461], [-5.838, 9.501, 7.353], [-1.911, 5.909, 7.379], [-5.812, 5.824, 7.562], [1.855, 2.066, 7.669], [-9.677, 7.555, 8.655], [-1.494, 3.816, 8.56], [-5.767, 3.911, 8.91], [-5.812, 7.777, 8.959], [-3.509, 5.474, 9.568], [1.49, 4.134, 9.663], [-7.928, 7.115, 10.169], [-7.496, 11.296, 10.334], [-9.106, 9.5, 10.614], [-3.93, 8.178, 10.449], [-0.964, 4.867, 10.592], [-2.749, 2.976, 10.6], [-0.257, 2.201, 11.578], [-6.562, 8.829, 11.58], [-5.344, 3.557, 11.518], [-4.534, 6.18, 12.085], [-9.715, 7.539, 12.31], [0.738, 4.724, 12.384], [-7.427, 5.866, 12.702], [2.902, 3.221, 13.008], [-2.284, 4.533, 12.928], [-5.435, 7.8, 13.873], [-0.345, 6.504, 13.894], [0.935, 1.426, 13.998], [-2.935, 7.166, 13.956], [-8.001, 8.405, 14.034], [-1.618, 2.035, 14.102], [-6.099, 10.28, 14.984], [-4.83, 5.16, 14.938], [0.293, 3.899, 15.033], [-6.988, 6.702, 15.651], [-1.895, 5.463, 15.667], [3.283, 4.127, 15.731], [-9.311, 9.355, 16.427], [-4.195, 8.07, 16.397], [-2.927, 2.967, 16.418], [-0.375, 2.375, 17.324], [-6.776, 8.774, 17.307], [-5.505, 3.669, 17.301], [-8.7, 6.849, 17.529], [-3.597, 5.58, 17.521], [1.543, 4.307, 17.563], [-7.401, 11.28, 18.434], [-6.126, 6.16, 18.432], [-1.018, 4.885, 18.421], [-5.061, 8.637, 19.161], [-3.783, 3.512, 19.166], [1.362, 2.21, 19.144], [-8.017, 8.368, 19.859], [-2.905, 7.091, 19.85], [-1.62, 1.973, 19.859], [-6.114, 10.354, 20.81], [-4.838, 5.24, 20.799], [0.28, 3.966, 20.754], [2.864, 3.298, 20.925], [-7.409, 5.878, 20.954], [-2.278, 4.598, 20.978], [-5.492, 7.733, 21.924], [-0.358, 6.462, 21.94], [0.944, 1.321, 21.878], [-2.542, 8.054, 22.584], [-1.153, 2.902, 22.596], [-7.625, 9.314, 22.642], [-8.663, 6.8, 23.338], [-3.559, 5.538, 23.331], [1.606, 4.244, 23.205]]}}, {"contact_face": "(110)", "contact_strains_percent": [-0.1, -1.3], "area_angstrom2": 88.8, "formula": "Ga40Hf35Si95", "electron_barrier_eV": 0.35, "hole_barrier_eV": 0.77, "interface_energy_J_per_m2": 0.96, "rough_electron_barriers_at_the_semiconductors_upper_and_lower_faces_from_the_field_in_its_middle_eV": [0.46, 0.24], "depth_of_the_deepest_atom_whose_bonding_differs_from_the_bulks_angstrom": 4.0, "k_mesh": [6, 2, 1], "largest_force_eV_per_angstrom": 0.105, "relaxation_settled": true, "thickest_mixed_layer_angstrom": 1.2, "contact_atoms": 75, "contact_atoms_over_3.6_angstrom_from_the_semiconductors": 48, "structure_from_the_learned_potential": {"lattice_angstrom": [[3.846, 3.846, 0.0], [-11.539, 11.539, 0.0], [-1.864, 4.1, 36.063]], "species": ["Ga", "Ga", "Ga", "Ga", "Ga", "Ga", "Ga", "Ga", "Hf", "Hf", "Ga", "Ga", "Hf", "Hf", "Hf", "Hf", "Ga", "Ga", "Hf", "Hf", "Si", "Si", "Si", "Si", "Hf", "Si", "Si", "Hf", "Si", "Si", "Si", "Si", "Si", "Si", "Si", "Si", "Si", "Si", "Si", "Si", "Si", "Si", "Si", "Si", "Si", "Si", "Si", "Si", "Si", "Si", "Si", "Si", "Si", "Si", "Si", "Si", "Si", "Si", "Si", "Si", "Si", "Si", "Si", "Si", "Si", "Si", "Si", "Si", "Si", "Si", "Si", "Si", "Si", "Si", "Si", "Si", "Si", "Si", "Si", "Si", "Si", "Si", "Si", "Si", "Si", "Si", "Si", "Si", "Si", "Si", "Si", "Si", "Si", "Si", "Si", "Si", "Si", "Si", "Si", "Si", "Si", "Si", "Si", "Si", "Si", "Si", "Si", "Si", "Si", "Si", "Si", "Si", "Hf", "Si", "Si", "Si", "Si", "Si", "Hf", "Hf", "Ga", "Ga", "Hf", "Hf", "Hf", "Hf", "Ga", "Ga", "Hf", "Hf", "Ga", "Ga", "Ga", "Ga", "Ga", "Ga", "Ga", "Ga", "Hf", "Hf", "Ga", "Ga", "Hf", "Hf", "Hf", "Hf", "Ga", "Ga", "Hf", "Hf", "Ga", "Ga", "Ga", "Ga", "Ga", "Ga", "Ga", "Ga", "Hf", "Hf", "Ga", "Ga", "Hf", "Hf", "Hf", "Hf", "Ga", "Ga", "Hf", "Hf"], "cartesian_positions_angstrom": [[0.898, 0.866, -14.743], [-4.916, 6.639, -14.626], [-7.131, 7.884, -14.38], [-1.337, 7.82, -14.355], [-1.314, 2.154, -14.382], [-7.185, 13.567, -14.428], [-8.385, 10.067, -14.039], [-2.611, 4.321, -13.929], [-5.879, 11.276, -13.387], [0.0, 5.491, -13.337], [0.764, 2.849, -12.787], [-5.064, 8.6, -12.681], [3.257, 4.114, -12.51], [-3.002, 6.733, -12.456], [-8.812, 12.392, -12.464], [-2.57, 9.976, -12.232], [-6.263, 13.759, -12.003], [-0.568, 8.105, -11.809], [-1.76, 3.282, -11.423], [-7.552, 9.19, -11.374], [-4.846, 10.611, -11.03], [-0.662, 5.861, -10.757], [0.053, 1.622, -10.309], [-8.024, 14.068, -10.339], [1.31, 4.087, -10.292], [-3.745, 8.591, -10.186], [-3.885, 6.117, -10.025], [-6.939, 11.702, -9.96], [-9.284, 9.884, -9.211], [-5.83, 9.359, -9.061], [-2.005, 9.557, -8.87], [-1.934, 5.819, -8.795], [1.886, 1.88, -8.798], [-1.734, 2.105, -8.749], [-5.731, 11.508, -7.598], [-9.558, 11.493, -7.494], [-5.843, 7.631, -7.488], [1.88, 3.902, -7.482], [-1.88, 7.715, -7.444], [-1.878, 3.943, -7.394], [-7.73, 7.689, -6.134], [-7.63, 11.539, -6.14], [-3.826, 3.85, -6.092], [-3.865, 7.685, -6.146], [-11.536, 11.531, -6.169], [0.022, 3.865, -6.066], [-7.693, 9.616, -4.76], [-7.693, 13.462, -4.76], [-3.846, 5.77, -4.76], [-3.846, 9.616, -4.76], [0.0, 1.923, -4.76], [0.0, 5.77, -4.76], [-5.77, 5.77, -3.4], [-5.77, 9.616, -3.4], [-1.923, 1.923, -3.4], [-1.923, 5.77, -3.4], [-9.616, 9.616, -3.4], [-9.616, 13.462, -3.4], [-5.77, 7.693, -2.04], [-5.77, 11.539, -2.04], [-1.923, 3.846, -2.04], [-1.923, 7.693, -2.04], [-9.616, 11.539, -2.04], [1.923, 3.846, -2.04], [-3.846, 3.846, -0.68], [-3.846, 7.693, -0.68], [-11.539, 11.539, -0.68], [0.0, 3.846, -0.68], [-7.693, 7.693, -0.68], [-7.693, 11.539, -0.68], [-3.846, 5.77, 0.68], [-3.846, 9.616, 0.68], [0.0, 1.923, 0.68], [0.0, 5.77, 0.68], [-7.693, 9.616, 0.68], [-7.693, 13.462, 0.68], [-1.923, 1.923, 2.04], [-1.923, 5.77, 2.04], [-9.616, 9.616, 2.04], [-9.616, 13.462, 2.04], [-5.77, 5.77, 2.04], [-5.77, 9.616, 2.04], [-1.923, 3.846, 3.4], [-1.923, 7.693, 3.4], [-9.616, 11.539, 3.4], [1.923, 3.846, 3.4], [-5.77, 7.693, 3.4], [-5.77, 11.539, 3.4], [-11.539, 11.539, 4.76], [0.0, 3.846, 4.76], [-7.693, 7.693, 4.76], [-7.693, 11.539, 4.76], [-3.846, 3.846, 4.76], [-3.846, 7.693, 4.76], [0.096, 1.909, 6.097], [-0.051, 5.794, 6.119], [-7.67, 9.608, 6.068], [-7.7, 13.466, 6.156], [-3.878, 5.757, 6.128], [-3.838, 9.627, 6.186], [-1.863, 2.013, 7.3], [-9.554, 9.69, 7.405], [-5.834, 9.607, 7.491], [-1.984, 5.845, 7.521], [-1.897, 9.549, 7.583], [-9.593, 13.421, 7.67], [1.974, 4.025, 8.7], [-6.168, 11.641, 8.712], [-5.384, 7.694, 8.817], [-1.779, 3.845, 8.736], [-2.088, 7.649, 9.092], [-8.394, 12.033, 9.337], [-7.014, 14.595, 9.426], [0.153, 7.093, 9.824], [0.097, 4.612, 10.055], [-5.007, 10.528, 10.408], [-2.606, 10.356, 10.639], [-0.679, 1.065, 10.622], [1.75, 2.187, 10.954], [-4.022, 8.025, 11.082], [-8.98, 10.809, 11.405], [-3.422, 5.305, 11.427], [-6.564, 12.314, 11.848], [-6.961, 8.957, 11.874], [-1.415, 3.313, 11.799], [-0.872, 6.52, 12.149], [1.265, 4.614, 12.434], [-4.485, 10.456, 12.716], [-7.609, 15.243, 12.9], [-1.863, 9.608, 13.072], [-8.855, 12.716, 13.502], [-3.131, 7.058, 13.629], [-9.204, 10.071, 13.915], [0.442, 2.44, 13.835], [-3.387, 4.412, 13.896], [-5.306, 8.324, 14.052], [-6.58, 10.552, 14.247], [-0.767, 4.665, 14.275], [1.743, 5.936, 14.908], [-3.991, 11.73, 15.031], [2.543, 3.254, 15.33], [-3.201, 9.065, 15.472], [-7.048, 12.813, 15.792], [-1.251, 7.043, 15.746], [-4.536, 6.484, 16.046], [-10.328, 12.213, 15.952], [-2.519, 4.523, 16.348], [-8.308, 10.311, 16.371], [0.142, 3.689, 16.787], [-5.655, 9.51, 16.875], [2.744, 5.015, 17.432], [-3.022, 10.814, 17.542], [0.533, 6.247, 17.774], [-5.237, 12.05, 17.859], [-3.342, 8.188, 17.869], [-9.086, 13.918, 17.782], [-6.47, 14.247, 18.183], [-0.695, 8.472, 18.172], [-2.011, 5.876, 18.804], [-7.789, 11.628, 18.841], [-1.222, 3.207, 19.225], [-6.992, 8.99, 19.324], [0.73, 1.196, 19.618], [-5.032, 6.971, 19.676], [-4.485, 10.233, 19.928], [1.305, 4.439, 19.818], [-2.442, 8.314, 20.277], [-8.216, 14.06, 20.232], [0.218, 7.514, 20.678], [-5.577, 13.261, 20.785]]}, "structure_relaxed_in_r2scan": {"lattice_angstrom": [[3.846, 3.846, 0.0], [-11.539, 11.539, 0.0], [-1.871, 4.095, 36.065]], "species": ["Ga", "Ga", "Ga", "Ga", "Ga", "Ga", "Ga", "Ga", "Hf", "Hf", "Ga", "Ga", "Hf", "Hf", "Hf", "Hf", "Ga", "Ga", "Hf", "Hf", "Si", "Si", "Si", "Si", "Hf", "Si", "Si", "Hf", "Si", "Si", "Si", "Si", "Si", "Si", "Si", "Si", "Si", "Si", "Si", "Si", "Si", "Si", "Si", "Si", "Si", "Si", "Si", "Si", "Si", "Si", "Si", "Si", "Si", "Si", "Si", "Si", "Si", "Si", "Si", "Si", "Si", "Si", "Si", "Si", "Si", "Si", "Si", "Si", "Si", "Si", "Si", "Si", "Si", "Si", "Si", "Si", "Si", "Si", "Si", "Si", "Si", "Si", "Si", "Si", "Si", "Si", "Si", "Si", "Si", "Si", "Si", "Si", "Si", "Si", "Si", "Si", "Si", "Si", "Si", "Si", "Si", "Si", "Si", "Si", "Si", "Si", "Si", "Si", "Si", "Si", "Si", "Si", "Hf", "Si", "Si", "Si", "Si", "Si", "Hf", "Hf", "Ga", "Ga", "Hf", "Hf", "Hf", "Hf", "Ga", "Ga", "Hf", "Hf", "Ga", "Ga", "Ga", "Ga", "Ga", "Ga", "Ga", "Ga", "Hf", "Hf", "Ga", "Ga", "Hf", "Hf", "Hf", "Hf", "Ga", "Ga", "Hf", "Hf", "Ga", "Ga", "Ga", "Ga", "Ga", "Ga", "Ga", "Ga", "Hf", "Hf", "Ga", "Ga", "Hf", "Hf", "Hf", "Hf", "Ga", "Ga", "Hf", "Hf"], "cartesian_positions_angstrom": [[0.897, 0.852, -14.753], [-4.915, 6.631, -14.65], [-7.115, 7.899, -14.401], [-1.339, 7.841, -14.352], [-1.288, 2.161, -14.376], [-7.166, 13.591, -14.428], [-8.381, 10.058, -14.052], [-2.606, 4.328, -13.937], [-5.87, 11.26, -13.354], [0.029, 5.46, -13.323], [0.774, 2.822, -12.76], [-5.083, 8.574, -12.707], [3.256, 4.122, -12.483], [-2.998, 6.738, -12.47], [-8.768, 12.364, -12.529], [-2.606, 9.959, -12.3], [-6.258, 13.77, -12.006], [-0.567, 8.129, -11.831], [-1.766, 3.285, -11.448], [-7.568, 9.167, -11.389], [-4.803, 10.585, -10.991], [-0.663, 5.936, -10.784], [-0.006, 1.65, -10.27], [-8.076, 14.017, -10.38], [1.278, 4.101, -10.28], [-3.694, 8.547, -10.248], [-3.834, 6.063, -10.009], [-6.968, 11.679, -9.997], [-9.283, 9.842, -9.244], [-5.831, 9.376, -9.089], [-1.99, 9.534, -8.879], [-1.876, 5.814, -8.776], [1.851, 1.918, -8.779], [-1.732, 2.105, -8.714], [-5.743, 11.492, -7.605], [-9.57, 11.483, -7.524], [-5.822, 7.629, -7.519], [1.852, 3.911, -7.448], [-1.864, 7.716, -7.429], [-1.866, 3.948, -7.373], [-7.72, 7.69, -6.152], [-7.642, 11.538, -6.152], [-3.819, 3.854, -6.079], [-3.86, 7.683, -6.15], [-11.539, 11.53, -6.167], [0.019, 3.863, -6.042], [-7.693, 9.616, -4.76], [-7.693, 13.462, -4.76], [-3.846, 5.77, -4.76], [-3.846, 9.616, -4.76], [0.0, 1.923, -4.76], [0.0, 5.77, -4.76], [-5.77, 5.77, -3.4], [-5.77, 9.616, -3.4], [-1.923, 1.923, -3.4], [-1.923, 5.77, -3.4], [-9.616, 9.616, -3.4], [-9.616, 13.462, -3.4], [-5.77, 7.693, -2.04], [-5.77, 11.539, -2.04], [-1.923, 3.846, -2.04], [-1.923, 7.693, -2.04], [-9.616, 11.539, -2.04], [1.923, 3.846, -2.04], [-3.846, 3.846, -0.68], [-3.846, 7.693, -0.68], [-11.539, 11.539, -0.68], [0.0, 3.846, -0.68], [-7.693, 7.693, -0.68], [-7.693, 11.539, -0.68], [-3.846, 5.77, 0.68], [-3.846, 9.616, 0.68], [0.0, 1.923, 0.68], [0.0, 5.77, 0.68], [-7.693, 9.616, 0.68], [-7.693, 13.462, 0.68], [-1.923, 1.923, 2.04], [-1.923, 5.77, 2.04], [-9.616, 9.616, 2.04], [-9.616, 13.462, 2.04], [-5.77, 5.77, 2.04], [-5.77, 9.616, 2.04], [-1.923, 3.846, 3.4], [-1.923, 7.693, 3.4], [-9.616, 11.539, 3.4], [1.923, 3.846, 3.4], [-5.77, 7.693, 3.4], [-5.77, 11.539, 3.4], [-11.539, 11.539, 4.76], [0.0, 3.846, 4.76], [-7.693, 7.693, 4.76], [-7.693, 11.539, 4.76], [-3.846, 3.846, 4.76], [-3.846, 7.693, 4.76], [0.119, 1.903, 6.111], [-0.041, 5.792, 6.116], [-7.68, 9.607, 6.06], [-7.696, 13.462, 6.165], [-3.852, 5.747, 6.124], [-3.828, 9.623, 6.169], [-1.855, 2.004, 7.29], [-9.553, 9.687, 7.406], [-5.823, 9.569, 7.455], [-1.954, 5.851, 7.539], [-1.879, 9.54, 7.552], [-9.585, 13.4, 7.727], [1.964, 4.041, 8.731], [-6.147, 11.613, 8.677], [-5.343, 7.669, 8.768], [-1.763, 3.829, 8.744], [-2.126, 7.669, 9.097], [-8.348, 11.966, 9.384], [-7.004, 14.612, 9.433], [0.155, 7.112, 9.812], [0.087, 4.669, 10.081], [-4.991, 10.61, 10.454], [-2.62, 10.454, 10.629], [-0.686, 1.089, 10.619], [1.756, 2.178, 10.908], [-4.04, 8.061, 11.058], [-9.005, 10.851, 11.449], [-3.439, 5.348, 11.42], [-6.588, 12.351, 11.857], [-7.048, 8.974, 11.926], [-1.453, 3.341, 11.776], [-0.904, 6.555, 12.121], [1.225, 4.637, 12.424], [-4.53, 10.44, 12.755], [-7.628, 15.241, 12.897], [-1.869, 9.654, 13.034], [-8.867, 12.692, 13.485], [-3.146, 7.093, 13.605], [-9.218, 10.076, 13.93], [0.451, 2.488, 13.816], [-3.407, 4.447, 13.892], [-5.313, 8.353, 14.077], [-6.61, 10.563, 14.279], [-0.777, 4.693, 14.262], [1.75, 5.943, 14.878], [-3.986, 11.746, 15.022], [2.54, 3.272, 15.33], [-3.2, 9.082, 15.46], [-7.071, 12.815, 15.794], [-1.266, 7.053, 15.738], [-4.545, 6.488, 16.045], [-10.331, 12.244, 15.929], [-2.538, 4.535, 16.341], [-8.335, 10.329, 16.376], [0.13, 3.716, 16.777], [-5.671, 9.536, 16.881], [2.746, 5.024, 17.421], [-3.032, 10.811, 17.536], [0.538, 6.274, 17.777], [-5.227, 12.087, 17.88], [-3.339, 8.201, 17.857], [-9.096, 13.932, 17.784], [-6.493, 14.265, 18.174], [-0.709, 8.481, 18.174], [-2.013, 5.868, 18.791], [-7.789, 11.62, 18.828], [-1.216, 3.206, 19.224], [-6.989, 8.981, 19.319], [0.721, 1.197, 19.605], [-5.035, 6.976, 19.668], [-4.486, 10.231, 19.915], [1.309, 4.452, 19.815], [-2.444, 8.323, 20.276], [-8.228, 14.072, 20.227], [0.197, 7.506, 20.681], [-5.586, 13.25, 20.789]]}}, {"contact_face": "(111)", "contact_strains_percent": [0.4, -5.7], "area_angstrom2": 74.0, "formula": "Ga37Hf33Si85", "electron_barrier_eV": 0.22, "hole_barrier_eV": 0.9, "interface_energy_J_per_m2": 0.64, "k_mesh": [6, 2, 1], "largest_force_eV_per_angstrom": 0.085, "relaxation_settled": true, "thickest_mixed_layer_angstrom": 2.6, "contact_atoms": 70, "contact_atoms_over_3.6_angstrom_from_the_semiconductors": 44, "structure_from_the_learned_potential": {"lattice_angstrom": [[3.846, 3.846, 0.0], [-11.539, 7.693, 0.0], [4.919, -4.638, 38.576]], "species": ["Ga", "Ga", "Hf", "Hf", "Ga", "Ga", "Ga", "Ga", "Hf", "Ga", "Hf", "Ga", "Hf", "Hf", "Hf", "Ga", "Hf", "Si", "Si", "Si", "Si", "Si", "Hf", "Si", "Si", "Si", "Si", "Si", "Si", "Si", "Si", "Si", "Si", "Si", "Si", "Si", "Si", "Si", "Si", "Si", "Si", "Si", "Si", "Si", "Si", "Si", "Si", "Si", "Si", "Si", "Si", "Si", "Si", "Si", "Si", "Si", "Si", "Si", "Si", "Si", "Si", "Si", "Si", "Si", "Si", "Si", "Si", "Si", "Si", "Si", "Si", "Si", "Si", "Si", "Si", "Si", "Si", "Si", "Si", "Si", "Si", "Si", "Si", "Si", "Si", "Si", "Si", "Si", "Si", "Si", "Si", "Si", "Si", "Si", "Si", "Si", "Si", "Hf", "Si", "Hf", "Si", "Si", "Si", "Hf", "Hf", "Si", "Hf", "Hf", "Ga", "Si", "Hf", "Ga", "Hf", "Ga", "Ga", "Ga", "Ga", "Hf", "Hf", "Ga", "Ga", "Ga", "Ga", "Hf", "Hf", "Ga", "Ga", "Hf", "Hf", "Ga", "Ga", "Hf", "Hf", "Ga", "Ga", "Ga", "Ga", "Hf", "Hf", "Ga", "Ga", "Ga", "Ga", "Hf", "Hf", "Ga", "Ga", "Hf", "Hf", "Ga", "Ga", "Hf", "Hf", "Ga", "Ga"], "cartesian_positions_angstrom": [[1.408, 1.963, -14.316], [-2.421, 7.706, -14.277], [-7.699, 11.024, -14.122], [-3.862, 5.218, -14.036], [-7.261, 8.333, -13.902], [-3.311, 2.513, -13.837], [-8.882, 6.297, -13.879], [-1.265, 4.324, -13.791], [0.988, 3.956, -12.308], [-0.62, 1.709, -12.574], [-6.463, 6.033, -12.362], [-4.086, 7.482, -12.3], [-9.339, 8.567, -11.842], [-1.518, 6.654, -11.785], [-5.987, 9.241, -11.521], [-7.975, 11.108, -11.25], [-2.124, 3.454, -11.187], [-4.036, 5.247, -11.198], [-7.842, 6.767, -10.208], [0.104, 1.972, -10.21], [0.094, 5.314, -10.172], [-7.79, 9.035, -9.618], [-3.807, 7.748, -9.624], [-5.689, 5.807, -9.206], [-1.922, 5.816, -9.026], [-1.876, 1.923, -8.825], [-5.731, 9.586, -8.728], [1.799, 1.909, -8.622], [-5.717, 3.899, -7.594], [-1.955, 3.92, -7.56], [-5.709, 7.587, -7.476], [1.934, 3.893, -7.428], [-9.67, 7.646, -7.362], [3.818, 3.835, -6.052], [-3.78, 7.686, -6.132], [-7.668, 7.679, -6.126], [-0.037, 3.871, -6.143], [-3.847, 3.867, -6.158], [0.0, 1.923, -4.76], [-7.693, 5.77, -4.76], [-7.693, 9.616, -4.76], [0.0, 5.77, -4.76], [-3.846, 5.77, -4.76], [-5.77, 9.616, -3.4], [-1.923, 5.77, -3.4], [-5.77, 5.77, -3.4], [1.923, 1.923, -3.4], [-1.923, 1.923, -3.4], [-9.616, 7.693, -2.04], [-1.923, 7.693, -2.04], [-5.77, 7.693, -2.04], [1.923, 3.846, -2.04], [-1.923, 3.846, -2.04], [-3.846, 7.693, -0.68], [0.0, 3.846, -0.68], [-3.846, 3.846, -0.68], [-7.693, 7.693, -0.68], [3.846, 3.846, -0.68], [-7.693, 5.77, 0.68], [0.0, 5.77, 0.68], [-3.846, 5.77, 0.68], [-7.693, 9.616, 0.68], [0.0, 1.923, 0.68], [-1.923, 5.77, 2.04], [1.923, 1.923, 2.04], [-1.923, 1.923, 2.04], [-5.77, 5.77, 2.04], [-5.77, 9.616, 2.04], [-1.923, 7.693, 3.4], [1.923, 3.846, 3.4], [-1.923, 3.846, 3.4], [-5.77, 7.693, 3.4], [-9.616, 7.693, 3.4], [0.0, 3.846, 4.76], [-7.693, 7.693, 4.76], [3.846, 3.846, 4.76], [-3.846, 3.846, 4.76], [-3.846, 7.693, 4.76], [0.028, 5.749, 6.178], [-7.73, 9.617, 6.117], [-0.089, 1.925, 6.11], [-3.768, 5.774, 6.107], [-7.675, 5.778, 6.103], [-5.709, 5.723, 7.384], [1.824, 1.969, 7.409], [-5.779, 9.609, 7.428], [-1.882, 5.747, 7.548], [-1.914, 1.865, 7.625], [-9.799, 7.755, 8.694], [-5.652, 3.896, 8.833], [-5.756, 7.612, 8.756], [1.676, 3.69, 8.979], [-1.986, 3.838, 8.992], [-7.811, 7.961, 9.861], [-3.785, 7.765, 10.086], [-3.898, 3.912, 10.458], [-0.208, 3.985, 10.518], [-5.866, 9.721, 10.614], [-6.888, 6.036, 10.804], [-1.712, 1.58, 10.946], [-8.647, 10.385, 10.963], [-10.68, 8.344, 11.038], [-2.998, 5.969, 11.336], [-0.546, 6.012, 12.501], [-8.304, 7.953, 12.509], [-1.893, 3.595, 12.816], [0.675, 2.638, 12.823], [-3.323, 8.253, 12.907], [-5.768, 6.775, 12.963], [-5.721, 9.267, 13.167], [-7.662, 10.985, 13.463], [1.764, 5.014, 13.641], [-3.81, 5.132, 13.743], [-9.594, 8.644, 14.776], [-1.834, 6.815, 14.796], [-7.057, 8.619, 15.185], [-3.151, 2.899, 15.212], [-0.771, 4.335, 15.334], [-8.553, 6.234, 15.507], [-4.221, 7.406, 15.519], [-0.307, 1.659, 15.534], [-5.959, 5.437, 15.56], [1.846, 3.39, 15.624], [-3.488, 5.124, 16.979], [-7.312, 10.928, 17.039], [-0.99, 6.514, 17.305], [-8.682, 8.461, 17.356], [-2.274, 1.671, 17.549], [-6.137, 7.47, 17.536], [-8.908, 6.052, 18.224], [-1.183, 4.117, 18.111], [-2.97, 8.153, 18.129], [0.881, 2.391, 18.146], [-4.792, 5.815, 19.253], [2.892, 3.893, 19.32], [-2.268, 5.872, 19.683], [-9.981, 7.855, 19.742], [-7.529, 9.207, 19.962], [-3.689, 3.422, 19.889], [0.6, 4.593, 20.094], [-7.076, 6.526, 20.096], [-4.931, 8.263, 20.212], [-1.09, 2.512, 20.202], [-6.306, 4.207, 21.454], [1.326, 2.329, 21.578], [-3.905, 5.66, 21.817], [3.785, 3.735, 21.869], [-1.362, 4.66, 22.096], [-9.066, 6.627, 22.099], [-7.901, 9.045, 22.716], [-4.058, 3.253, 22.658], [-5.9, 7.252, 22.698], [-2.034, 1.486, 22.692], [-3.814, 8.801, 23.562], [-0.039, 2.994, 23.844]]}, "structure_relaxed_in_r2scan": {"lattice_angstrom": [[3.846, 3.846, 0.0], [-11.539, 7.693, 0.0], [4.935, -4.532, 38.574]], "species": ["Ga", "Ga", "Hf", "Hf", "Ga", "Ga", "Ga", "Ga", "Hf", "Ga", "Hf", "Ga", "Hf", "Hf", "Hf", "Ga", "Hf", "Si", "Si", "Si", "Si", "Si", "Hf", "Si", "Si", "Si", "Si", "Si", "Si", "Si", "Si", "Si", "Si", "Si", "Si", "Si", "Si", "Si", "Si", "Si", "Si", "Si", "Si", "Si", "Si", "Si", "Si", "Si", "Si", "Si", "Si", "Si", "Si", "Si", "Si", "Si", "Si", "Si", "Si", "Si", "Si", "Si", "Si", "Si", "Si", "Si", "Si", "Si", "Si", "Si", "Si", "Si", "Si", "Si", "Si", "Si", "Si", "Si", "Si", "Si", "Si", "Si", "Si", "Si", "Si", "Si", "Si", "Si", "Si", "Si", "Si", "Si", "Si", "Si", "Si", "Si", "Si", "Hf", "Si", "Hf", "Si", "Si", "Si", "Hf", "Hf", "Si", "Hf", "Hf", "Ga", "Si", "Hf", "Ga", "Hf", "Ga", "Ga", "Ga", "Ga", "Hf", "Hf", "Ga", "Ga", "Ga", "Ga", "Hf", "Hf", "Ga", "Ga", "Hf", "Hf", "Ga", "Ga", "Hf", "Hf", "Ga", "Ga", "Ga", "Ga", "Hf", "Hf", "Ga", "Ga", "Ga", "Ga", "Hf", "Hf", "Ga", "Ga", "Hf", "Hf", "Ga", "Ga", "Hf", "Hf", "Ga", "Ga"], "cartesian_positions_angstrom": [[1.465, 1.897, -14.334], [-2.397, 7.644, -14.263], [-7.668, 11.001, -14.127], [-3.858, 5.177, -14.051], [-7.256, 8.302, -13.924], [-3.369, 2.494, -13.854], [-8.869, 6.251, -13.867], [-1.271, 4.296, -13.785], [1.034, 3.984, -12.348], [-0.563, 1.689, -12.549], [-6.503, 6.016, -12.329], [-4.111, 7.445, -12.298], [-9.276, 8.51, -11.872], [-1.537, 6.581, -11.756], [-5.995, 9.201, -11.491], [-7.965, 11.08, -11.272], [-2.15, 3.4, -11.178], [-4.038, 5.239, -11.188], [-7.856, 6.778, -10.176], [0.182, 2.036, -10.25], [0.116, 5.244, -10.15], [-7.825, 9.054, -9.584], [-3.82, 7.735, -9.634], [-5.72, 5.811, -9.285], [-1.871, 5.831, -9.04], [-1.813, 1.911, -8.84], [-5.74, 9.582, -8.736], [1.769, 1.926, -8.576], [-5.72, 3.891, -7.583], [-1.955, 3.925, -7.593], [-5.746, 7.575, -7.483], [1.932, 3.911, -7.396], [-9.668, 7.636, -7.355], [3.82, 3.834, -6.039], [-3.799, 7.686, -6.153], [-7.672, 7.672, -6.113], [-0.058, 3.881, -6.14], [-3.834, 3.872, -6.163], [0.0, 1.923, -4.76], [-7.693, 5.77, -4.76], [-7.693, 9.616, -4.76], [0.0, 5.77, -4.76], [-3.846, 5.77, -4.76], [-5.77, 9.616, -3.4], [-1.923, 5.77, -3.4], [-5.77, 5.77, -3.4], [1.923, 1.923, -3.4], [-1.923, 1.923, -3.4], [-9.616, 7.693, -2.04], [-1.923, 7.693, -2.04], [-5.77, 7.693, -2.04], [1.923, 3.846, -2.04], [-1.923, 3.846, -2.04], [-3.846, 7.693, -0.68], [0.0, 3.846, -0.68], [-3.846, 3.846, -0.68], [-7.693, 7.693, -0.68], [3.846, 3.846, -0.68], [-7.693, 5.77, 0.68], [0.0, 5.77, 0.68], [-3.846, 5.77, 0.68], [-7.693, 9.616, 0.68], [0.0, 1.923, 0.68], [-1.923, 5.77, 2.04], [1.923, 1.923, 2.04], [-1.923, 1.923, 2.04], [-5.77, 5.77, 2.04], [-5.77, 9.616, 2.04], [-1.923, 7.693, 3.4], [1.923, 3.846, 3.4], [-1.923, 3.846, 3.4], [-5.77, 7.693, 3.4], [-9.616, 7.693, 3.4], [0.0, 3.846, 4.76], [-7.693, 7.693, 4.76], [3.846, 3.846, 4.76], [-3.846, 3.846, 4.76], [-3.846, 7.693, 4.76], [0.021, 5.744, 6.189], [-7.713, 9.614, 6.122], [-0.109, 1.928, 6.111], [-3.77, 5.776, 6.099], [-7.708, 5.779, 6.116], [-5.717, 5.738, 7.357], [1.822, 1.982, 7.38], [-5.796, 9.566, 7.481], [-1.899, 5.756, 7.554], [-1.925, 1.889, 7.65], [-9.777, 7.772, 8.657], [-5.671, 3.919, 8.813], [-5.798, 7.506, 8.864], [1.664, 3.681, 8.958], [-2.048, 3.882, 9.038], [-7.865, 8.018, 9.92], [-3.779, 7.761, 10.099], [-3.988, 3.923, 10.52], [-0.228, 4.005, 10.544], [-5.85, 9.705, 10.522], [-6.833, 6.043, 10.767], [-1.713, 1.604, 10.852], [-8.631, 10.31, 10.913], [-10.696, 8.314, 10.957], [-2.928, 5.955, 11.298], [-0.519, 5.97, 12.486], [-8.297, 7.857, 12.527], [-1.864, 3.548, 12.797], [0.694, 2.584, 12.808], [-3.281, 8.224, 12.872], [-5.784, 6.764, 13.041], [-5.687, 9.243, 13.102], [-7.637, 10.964, 13.398], [1.797, 4.983, 13.603], [-3.804, 5.08, 13.647], [-9.57, 8.635, 14.786], [-1.843, 6.775, 14.784], [-7.001, 8.615, 15.141], [-3.136, 2.873, 15.176], [-0.756, 4.312, 15.281], [-8.486, 6.233, 15.451], [-4.2, 7.397, 15.471], [-0.298, 1.628, 15.5], [-5.91, 5.395, 15.548], [1.864, 3.366, 15.597], [-3.464, 5.123, 16.953], [-7.293, 10.922, 17.017], [-0.978, 6.513, 17.28], [-8.654, 8.46, 17.33], [-2.255, 1.666, 17.512], [-6.111, 7.464, 17.493], [-8.88, 6.039, 18.173], [-1.168, 4.102, 18.067], [-2.941, 8.149, 18.12], [0.91, 2.388, 18.123], [-4.767, 5.839, 19.236], [2.913, 3.906, 19.296], [-2.216, 5.886, 19.678], [-9.935, 7.862, 19.715], [-7.498, 9.233, 19.96], [-3.653, 3.457, 19.87], [0.598, 4.62, 20.056], [-7.078, 6.544, 20.061], [-4.906, 8.272, 20.207], [-1.064, 2.519, 20.184], [-6.293, 4.262, 21.475], [1.333, 2.381, 21.572], [-3.9, 5.719, 21.788], [3.786, 3.778, 21.836], [-1.343, 4.7, 22.083], [-9.059, 6.657, 22.085], [-7.92, 9.074, 22.7], [-4.029, 3.293, 22.622], [-5.896, 7.308, 22.712], [-2.006, 1.54, 22.705], [-3.812, 8.861, 23.591], [-0.01, 3.069, 23.833]]}}, {"contact_face": "(010)", "contact_strains_percent": [-0.1, -3.2], "area_angstrom2": 74.0, "formula": "Ga29Hf26Si85", "electron_barrier_eV": 0.31, "hole_barrier_eV": 0.81, "interface_energy_J_per_m2": 1.01, "rough_electron_barriers_at_the_semiconductors_upper_and_lower_faces_from_the_field_in_its_middle_eV": [0.25, 0.38], "depth_of_the_deepest_atom_whose_bonding_differs_from_the_bulks_angstrom": 4.1, "k_mesh": [6, 2, 1], "largest_force_eV_per_angstrom": 0.113, "relaxation_settled": true, "thickest_mixed_layer_angstrom": 2.3, "contact_atoms": 55, "contact_atoms_over_3.6_angstrom_from_the_semiconductors": 30, "structure_from_the_learned_potential": {"lattice_angstrom": [[3.846, 3.846, 0.0], [-11.539, 7.693, 0.0], [-3.679, 1.137, 35.68]], "species": ["Ga", "Ga", "Ga", "Ga", "Ga", "Ga", "Hf", "Hf", "Hf", "Ga", "Si", "Ga", "Hf", "Hf", "Hf", "Si", "Si", "Si", "Si", "Hf", "Si", "Si", "Si", "Si", "Si", "Si", "Si", "Si", "Si", "Si", "Si", "Si", "Si", "Si", "Si", "Si", "Si", "Si", "Si", "Si", "Si", "Si", "Si", "Si", "Si", "Si", "Si", "Si", "Si", "Si", "Si", "Si", "Si", "Si", "Si", "Si", "Si", "Si", "Si", "Si", "Si", "Si", "Si", "Si", "Si", "Si", "Si", "Si", "Si", "Si", "Si", "Si", "Si", "Si", "Si", "Si", "Si", "Si", "Si", "Si", "Si", "Si", "Si", "Si", "Si", "Si", "Si", "Si", "Si", "Si", "Si", "Si", "Si", "Si", "Si", "Hf", "Si", "Si", "Si", "Si", "Hf", "Si", "Hf", "Hf", "Ga", "Ga", "Ga", "Hf", "Hf", "Hf", "Ga", "Ga", "Ga", "Ga", "Ga", "Ga", "Hf", "Hf", "Hf", "Ga", "Ga", "Ga", "Hf", "Hf", "Hf", "Ga", "Ga", "Ga", "Ga", "Ga", "Ga", "Hf", "Hf", "Hf", "Ga", "Ga", "Ga", "Hf", "Hf", "Hf"], "cartesian_positions_angstrom": [[-4.459, 7.236, -15.156], [-9.585, 8.452, -15.024], [0.688, 5.912, -15.055], [-3.753, 4.591, -15.044], [1.433, 3.414, -14.978], [-5.105, 9.733, -14.779], [-6.318, 5.252, -14.109], [-1.247, 3.94, -13.981], [-7.724, 10.277, -13.786], [-1.019, 6.757, -13.264], [-6.064, 7.768, -13.132], [0.759, 1.92, -13.064], [-3.66, 6.111, -12.77], [1.752, 4.946, -12.64], [-8.596, 7.478, -12.486], [-4.125, 8.698, -12.06], [-2.871, 3.668, -11.749], [-11.28, 7.691, -11.464], [-0.388, 3.737, -11.387], [-5.665, 3.997, -10.833], [-7.768, 9.323, -10.496], [0.179, 5.785, -10.227], [-3.739, 5.872, -10.175], [-7.764, 6.167, -10.166], [-0.046, 1.845, -10.063], [-5.882, 9.571, -8.967], [-9.554, 9.593, -8.911], [-1.824, 5.799, -8.844], [-5.757, 5.88, -8.846], [-1.916, 1.873, -8.691], [-9.666, 7.653, -7.558], [-5.76, 3.902, -7.497], [-5.793, 7.759, -7.467], [-1.875, 3.867, -7.46], [1.939, 3.764, -7.443], [3.862, 3.844, -6.114], [-3.854, 7.699, -6.13], [-7.745, 7.68, -6.144], [0.026, 3.837, -6.096], [-3.828, 3.872, -6.133], [0.0, 1.923, -4.76], [-7.693, 5.77, -4.76], [-7.693, 9.616, -4.76], [0.0, 5.77, -4.76], [-3.846, 5.77, -4.76], [-5.77, 9.616, -3.4], [-1.923, 5.77, -3.4], [-5.77, 5.77, -3.4], [1.923, 1.923, -3.4], [-1.923, 1.923, -3.4], [-9.616, 7.693, -2.04], [-1.923, 7.693, -2.04], [-5.77, 7.693, -2.04], [1.923, 3.846, -2.04], [-1.923, 3.846, -2.04], [-3.846, 7.693, -0.68], [0.0, 3.846, -0.68], [-3.846, 3.846, -0.68], [-7.693, 7.693, -0.68], [3.846, 3.846, -0.68], [-7.693, 5.77, 0.68], [0.0, 5.77, 0.68], [-3.846, 5.77, 0.68], [-7.693, 9.616, 0.68], [0.0, 1.923, 0.68], [-1.923, 5.77, 2.04], [1.923, 1.923, 2.04], [-1.923, 1.923, 2.04], [-5.77, 5.77, 2.04], [-5.77, 9.616, 2.04], [-1.923, 7.693, 3.4], [1.923, 3.846, 3.4], [-1.923, 3.846, 3.4], [-5.77, 7.693, 3.4], [-9.616, 7.693, 3.4], [0.0, 3.846, 4.76], [-7.693, 7.693, 4.76], [3.846, 3.846, 4.76], [-3.846, 3.846, 4.76], [-3.846, 7.693, 4.76], [-0.047, 5.781, 6.152], [-7.708, 9.605, 6.139], [-0.049, 1.918, 6.12], [-3.762, 5.775, 6.076], [-7.701, 5.766, 6.124], [-5.681, 5.808, 7.338], [-9.662, 9.536, 7.48], [-5.794, 9.536, 7.52], [-1.996, 2.016, 7.518], [-1.929, 5.768, 7.566], [-5.633, 3.968, 8.724], [1.779, 3.781, 8.895], [-5.679, 7.583, 8.846], [-9.663, 7.543, 8.914], [-1.822, 4.036, 9.181], [-0.17, 1.806, 9.376], [-3.638, 8.366, 10.023], [-7.501, 6.895, 10.187], [-7.833, 10.68, 10.303], [-3.924, 4.049, 10.313], [0.25, 5.207, 11.089], [1.273, 2.798, 11.175], [-4.827, 6.486, 11.42], [-9.546, 8.027, 11.548], [-6.766, 8.858, 11.87], [-2.104, 7.13, 11.862], [-1.104, 2.123, 12.011], [-2.481, 4.498, 12.66], [-7.586, 5.689, 12.65], [2.924, 3.278, 12.988], [0.21, 3.873, 13.616], [-4.98, 5.036, 13.71], [-0.431, 6.378, 13.769], [-6.058, 10.354, 13.855], [0.884, 1.404, 13.872], [-5.585, 7.662, 13.853], [-1.759, 1.921, 14.816], [-8.095, 8.387, 14.805], [-3.066, 6.96, 14.742], [-7.759, 10.995, 15.609], [-6.574, 5.781, 15.472], [-1.412, 4.576, 15.448], [1.109, 2.942, 16.221], [-5.321, 9.289, 16.264], [-4.032, 4.146, 16.207], [0.496, 5.503, 17.172], [-9.742, 8.125, 17.139], [-4.642, 6.755, 17.089], [-0.778, 1.051, 17.386], [-7.208, 7.43, 17.33], [-2.06, 6.134, 17.323], [-1.465, 3.54, 18.233], [-7.882, 9.982, 18.267], [-6.598, 4.786, 18.185], [1.162, 3.88, 19.022], [-9.102, 6.441, 18.907], [-3.968, 5.186, 18.954], [0.799, 1.25, 19.738], [-5.585, 7.65, 19.639], [-0.42, 6.408, 19.723]]}, "structure_relaxed_in_r2scan": {"lattice_angstrom": [[3.846, 3.846, 0.0], [-11.539, 7.693, 0.0], [-3.689, 1.137, 35.703]], "species": ["Ga", "Ga", "Ga", "Ga", "Ga", "Ga", "Hf", "Hf", "Hf", "Ga", "Si", "Ga", "Hf", "Hf", "Hf", "Si", "Si", "Si", "Si", "Hf", "Si", "Si", "Si", "Si", "Si", "Si", "Si", "Si", "Si", "Si", "Si", "Si", "Si", "Si", "Si", "Si", "Si", "Si", "Si", "Si", "Si", "Si", "Si", "Si", "Si", "Si", "Si", "Si", "Si", "Si", "Si", "Si", "Si", "Si", "Si", "Si", "Si", "Si", "Si", "Si", "Si", "Si", "Si", "Si", "Si", "Si", "Si", "Si", "Si", "Si", "Si", "Si", "Si", "Si", "Si", "Si", "Si", "Si", "Si", "Si", "Si", "Si", "Si", "Si", "Si", "Si", "Si", "Si", "Si", "Si", "Si", "Si", "Si", "Si", "Si", "Hf", "Si", "Si", "Si", "Si", "Hf", "Si", "Hf", "Hf", "Ga", "Ga", "Ga", "Hf", "Hf", "Hf", "Ga", "Ga", "Ga", "Ga", "Ga", "Ga", "Hf", "Hf", "Hf", "Ga", "Ga", "Ga", "Hf", "Hf", "Hf", "Ga", "Ga", "Ga", "Ga", "Ga", "Ga", "Hf", "Hf", "Hf", "Ga", "Ga", "Ga", "Hf", "Hf", "Hf"], "cartesian_positions_angstrom": [[-4.49, 7.234, -15.139], [-9.578, 8.45, -14.96], [0.658, 5.906, -15.023], [-3.786, 4.578, -15.04], [1.402, 3.413, -14.928], [-5.12, 9.747, -14.776], [-6.357, 5.252, -14.132], [-1.302, 3.948, -13.946], [-7.733, 10.295, -13.744], [-1.033, 6.823, -13.251], [-6.074, 7.772, -13.142], [0.624, 1.835, -13.136], [-3.684, 6.091, -12.774], [1.672, 4.934, -12.592], [-8.622, 7.449, -12.442], [-4.134, 8.686, -12.093], [-2.888, 3.72, -11.681], [-11.309, 7.72, -11.415], [-0.431, 3.71, -11.352], [-5.718, 4.001, -10.808], [-7.774, 9.316, -10.529], [0.21, 5.762, -10.235], [-3.748, 5.877, -10.172], [-7.74, 6.12, -10.172], [-0.03, 1.868, -10.009], [-5.877, 9.563, -8.979], [-9.524, 9.608, -8.899], [-1.81, 5.756, -8.864], [-5.729, 5.881, -8.824], [-1.917, 1.867, -8.665], [-9.653, 7.65, -7.567], [-5.754, 3.878, -7.525], [-5.789, 7.768, -7.462], [-1.877, 3.855, -7.44], [1.943, 3.761, -7.415], [3.877, 3.848, -6.112], [-3.839, 7.696, -6.14], [-7.74, 7.676, -6.146], [0.024, 3.836, -6.085], [-3.84, 3.872, -6.134], [0.0, 1.923, -4.76], [-7.693, 5.77, -4.76], [-7.693, 9.616, -4.76], [0.0, 5.77, -4.76], [-3.846, 5.77, -4.76], [-5.77, 9.616, -3.4], [-1.923, 5.77, -3.4], [-5.77, 5.77, -3.4], [1.923, 1.923, -3.4], [-1.923, 1.923, -3.4], [-9.616, 7.693, -2.04], [-1.923, 7.693, -2.04], [-5.77, 7.693, -2.04], [1.923, 3.846, -2.04], [-1.923, 3.846, -2.04], [-3.846, 7.693, -0.68], [0.0, 3.846, -0.68], [-3.846, 3.846, -0.68], [-7.693, 7.693, -0.68], [3.846, 3.846, -0.68], [-7.693, 5.77, 0.68], [0.0, 5.77, 0.68], [-3.846, 5.77, 0.68], [-7.693, 9.616, 0.68], [0.0, 1.923, 0.68], [-1.923, 5.77, 2.04], [1.923, 1.923, 2.04], [-1.923, 1.923, 2.04], [-5.77, 5.77, 2.04], [-5.77, 9.616, 2.04], [-1.923, 7.693, 3.4], [1.923, 3.846, 3.4], [-1.923, 3.846, 3.4], [-5.77, 7.693, 3.4], [-9.616, 7.693, 3.4], [0.0, 3.846, 4.76], [-7.693, 7.693, 4.76], [3.846, 3.846, 4.76], [-3.846, 3.846, 4.76], [-3.846, 7.693, 4.76], [-0.052, 5.783, 6.135], [-7.652, 9.608, 6.127], [-0.034, 1.914, 6.13], [-3.771, 5.779, 6.073], [-7.69, 5.765, 6.12], [-5.686, 5.797, 7.351], [-9.6, 9.591, 7.436], [-5.755, 9.559, 7.54], [-2.007, 2.049, 7.504], [-1.927, 5.794, 7.543], [-5.606, 3.968, 8.768], [1.792, 3.791, 8.907], [-5.645, 7.582, 8.854], [-9.565, 7.616, 8.886], [-1.776, 4.042, 9.102], [-0.12, 1.802, 9.282], [-3.595, 8.418, 10.072], [-7.5, 6.945, 10.18], [-7.914, 10.682, 10.371], [-3.824, 3.96, 10.292], [0.156, 5.127, 11.039], [1.21, 2.766, 11.214], [-4.796, 6.462, 11.389], [-9.663, 7.993, 11.534], [-6.905, 8.786, 11.973], [-2.113, 7.102, 11.966], [-1.182, 2.09, 11.95], [-2.543, 4.469, 12.733], [-7.61, 5.7, 12.658], [2.821, 3.234, 13.058], [0.144, 3.846, 13.616], [-5.015, 5.017, 13.718], [-0.484, 6.344, 13.804], [-6.112, 10.33, 13.829], [0.806, 1.373, 13.871], [-5.595, 7.647, 13.831], [-1.81, 1.905, 14.833], [-8.141, 8.354, 14.822], [-3.116, 6.953, 14.787], [-7.753, 10.973, 15.654], [-6.576, 5.786, 15.502], [-1.411, 4.56, 15.506], [1.094, 2.926, 16.199], [-5.341, 9.268, 16.239], [-4.058, 4.131, 16.235], [0.479, 5.491, 17.204], [-9.759, 8.128, 17.174], [-4.668, 6.742, 17.13], [-0.797, 1.053, 17.385], [-7.227, 7.431, 17.338], [-2.085, 6.125, 17.356], [-1.484, 3.516, 18.312], [-7.895, 9.981, 18.315], [-6.624, 4.771, 18.226], [1.179, 3.908, 19.039], [-9.095, 6.425, 18.907], [-3.979, 5.184, 18.985], [0.767, 1.254, 19.756], [-5.633, 7.635, 19.66], [-0.459, 6.393, 19.746]]}}], "notes_on_the_results": {"notes": ["the chemical potentials given are in the middle of the range that the two crystals allow; the search could add or remove atoms at those, as if from a reservoir, and the interface energy includes what that gained; had the two crystals been their only source, with pure elements left over, the same cells would give about 1.4 J/m², or less if those elements reacted in turn", "in 3 of its 4 cells the two crystals have mixed, so the interface isn't abrupt: the barrier there is that of the mixed layer found, and not of the contact's own crystal and face, and the interface energy includes the heat of that reaction, as far as this thin cell and short search let it go"]}, "run_times": ["structure search with the learned potential PET-MAD, 4 runs (140 to 170 atoms): 676 to 1,215 s each on 16 vCPUs (AMD EPYC).", "r²SCAN relaxation in our DFT code, 4 runs (140 to 170 atoms): 262 to 308 s each on 16 vCPUs (AMD EPYC).", "r²SCAN single point in our DFT code (151 atoms): 870 s on 16 vCPUs (AMD EPYC).", "r²SCAN single point in our DFT code, 3 runs (140 to 170 atoms): 155 to 548 s each on 16 vCPUs (AMD EPYC, Intel Xeon)."]}